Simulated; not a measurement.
{"formula": "Cs2HgBr4", "space_group": "P2_1/c", "property": "band gap", "method": {"name": "HSE06, without phonons or spin–orbit coupling, but for the values that name the coupling", "program": "dft", "known_error": "In our tests on 150 semiconductors to which it gave 1 to 4 eV, HSE06 missed the measured gap by 0.3 eV on average, and was up to about 1 eV too narrow in ionic ones."}, "notes": ["The change that spin–orbit coupling makes to the gap is from HSE06 made self-consistent with it.", "In our tests on 16 gaps under 4 eV, HSE06 with the coupling was 0.2 eV narrower than measured on average, and it can be 1 eV narrower in an ionic crystal."], "structure": {"cell": {"a": 7.7, "b": 10.196, "c": 15.777, "beta": 117.7}, "sites": [["Cs", "4e", 0.055, 0.0087, 0.3284], ["Cs", "4e", 0.3788, 0.1081, 0.1105], ["Hg", "4e", 0.3313, 0.7153, 0.0723], ["Br", "4e", 0.1145, 0.6632, 0.4094], ["Br", "4e", 0.2236, 0.6927, 0.6979], ["Br", "4e", 0.3162, 0.1832, 0.8691], ["Br", "4e", 0.3269, 0.0386, 0.5851]], "relaxed_in": "r²SCAN+rVV10", "starting_structure": "a measured one from the Crystallography Open Database"}, "values": {"band_gap_eV": 3.66, "gap_type": "direct", "valence_top_at": "Γ", "conduction_bottom_at": "Γ", "least_direct_gap_eV": 3.66, "band_gap_with_spin_orbit_eV": 3.56, "least_direct_gap_with_spin_orbit_eV": 3.56}, "ground_state": {"method": "r²SCAN+rVV10", "program": "dft", "energy_above_hull_meV_per_atom": 3, "band_gap_eV": 2.91, "band_gap_with_spin_orbit_eV": 2.83, "magnetic_order": "none"}, "run_times": {"this_property": ["HSE06 single point with band energies (28 atoms, 6 k-points, bands at 6 k-points): 43 s on 32 vCPUs (AMD EPYC).", "HSE06 single point (28 atoms, 4 k-points): 16 s on 32 vCPUs (AMD EPYC).", "HSE06+SOC single point (28 atoms, 4 k-points): 75 s on 32 vCPUs (AMD EPYC).", "Together these used 71 vCPU-minutes."]}}